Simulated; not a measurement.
{"formula": "BeCdSn2P4", "space_group": "I-4", "property": "electronic permittivity and Born charges", "method": {"name": "HSE06 perturbation theory, with the ions held, on the structure from r²SCAN", "program": "dft", "known_error": "In our tests of HSE06 on 19 crystals without moments, the electronic permittivity was typically 2% from the measured one, and at worst 35% too low."}, "notes": ["The indices and the reflectance, at normal incidence, hold well below the gap and above the vibrations, and the polarisability is by Clausius and Mossotti's relation. A single permittivity is a mean over directions, and the single index and the reflectance follow from the mean electronic permittivity. The principal indices are listed lowest first, and the birefringence is their spread.", "Tensors have x along a and y in the plane of a and b, and a Born tensor is that of the atom at its site's listed position, with a row for each direction of the field. An element's sites are numbered in the structure's order.", "The structure's stability wasn't tested in HSE06.", "The values leave out spin–orbit coupling.", "The remaining notes are on the crystal's structure and ground state.", "The gap in r²SCAN is typically 20 to 30% too narrow, by our tests."], "caution": "Some of these results are doubtful; see the notes after them.", "structure": {"cell": {"a": 5.638, "c": 11.347}, "sites": [["Be", "2a", 0, 0, 0], ["Cd", "2c", 0, 0.5, 0.25], ["Sn", "2b", 0, 0, 0.5], ["Sn", "2d", 0, 0.5, 0.75], ["P", "8g", 0.2232, 0.2279, 0.8858]], "relaxed_in": "r²SCAN", "starting_structure": "a calculated one from the Open Quantum Materials Database"}, "values": {"electronic_permittivity": 9.65, "refractive_index": 3.11, "principal_refractive_indices": [3.101, 3.101, 3.117], "birefringence": 0.016, "reflectance_below_the_gap": 0.263, "electronic_polarisability_Å3_per_formula_unit": 32.0, "electronic_permittivity_tensor": [[9.62, 0, 0], [0, 9.62, 0], [0, 0, 9.72]], "born_charges_e": [{"site": "Be", "mean": 1.41, "tensor": [[1.5, -0.24, 0], [0.24, 1.5, 0], [0, 0, 1.21]]}, {"site": "Cd", "mean": 1.86, "tensor": [[1.83, 0.26, 0], [-0.26, 1.83, 0], [0, 0, 1.92]]}, {"site": "Sn1", "mean": 2.65, "tensor": [[2.7, 0.23, 0], [-0.23, 2.7, 0], [0, 0, 2.55]]}, {"site": "Sn2", "mean": 2.54, "tensor": [[2.35, -0.55, 0], [0.55, 2.35, 0], [0, 0, 2.9]]}, {"site": "P", "mean": -2.11, "tensor": [[-2.22, -0.04, 0.11], [-0.19, -1.97, 0.11], [0.17, -0.05, -2.15]]}]}, "ground_state": {"method": "r²SCAN", "program": "dft", "energy_above_hull_meV_per_atom": 28, "magnetic_order": "none"}, "notes_on_the_results": {"notes": ["Where the gap without exact exchange is narrow or closed, as it is here, HSE06's electronic permittivity can be far off."]}, "run_times": {"this_property": ["HSE06 single point (8 atoms, 4×4×4 k-mesh): 23 s on 16 vCPUs (AMD EPYC).", "HSE06 DFPT permittivity and Born charges with their ground state (8 atoms, 4×4×4 k-mesh, 6×6×6 k-mesh for the field's response in a reduced basis, 8×8×8 k-mesh for the sum of the electric susceptibility, 3×3×3 k-mesh for the exact exchange in that response): 11 min on 32 vCPUs (AMD EPYC).", "Together these used 5.7 vCPU-hours."]}}